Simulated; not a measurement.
{"formula": "AgAu6Zn2", "space_group": "P-62m", "property": "Mössbauer parameters", "of": {"nucleus": "197Au"}, "method": {"name": "r²SCAN", "program": "dft", "known_error": "Those of linear gold(I) were 11 to 38% too small, and those of square-planar gold(III) up to 1.9 mm/s off, most of all where the measured one is near zero."}, "notes": ["Spin–orbit coupling is left out, which can move the gradients at and beside Au. In our tests it moved some heavy elements' by next to nothing, and Bi's in Bi₂Se₃ by over half."], "caution": "Some of these results are doubtful; see the notes after them.", "values": {"sites": {"Au1": {"isomer_shift_mm_per_s": null, "quadrupole_splitting_mm_per_s": 1.23, "Vzz_1e21_V_per_m2": 11.2, "asymmetry": 0.46, "Vzz_axis": "at right angles to c"}, "Au2": {"isomer_shift_mm_per_s": null, "quadrupole_splitting_mm_per_s": 0.68, "Vzz_1e21_V_per_m2": 6.34, "asymmetry": 0.19, "Vzz_axis": "at right angles to c"}}}, "structure": {"cell": {"a": 7.721, "c": 2.92}, "sites": [["Ag", "1a", 0, 0, 0], ["Au", "3f", 0.3663, 0, 0], ["Au", "3g", 0.6866, 0, 0.5], ["Zn", "2d", "1/3", "2/3", 0.5]], "relaxed_in": "r²SCAN", "starting_structure": "a calculated one from the Alexandria database"}, "ground_state": {"method": "r²SCAN", "program": "dft", "energy_above_hull_meV_per_atom": 42, "magnetic_order": "none"}, "notes_on_the_results": {"notes": ["The parameters are for atoms at rest. Velocities are for the γ ray of 77.3 keV. The splitting has the sign of eQVzz, for the ground level's tabulated quadrupole moment Q of +547 mb (Stone, IAEA, INDC(NDS)-0833, 2021). A site's number counts its element's sites in the structure's order.", "At Au1 the isomer shift comes out as −0.08 mm/s.", "At Au2 the isomer shift comes out as +0.24 mm/s.", "At Au2, a coarser mesh of k-points changes the quadrupole splitting by 0.07 mm/s.", "By Löwdin's projections in the DFT code, Au1's d orbitals hold 9.79 electrons, and dxy + dx²−y² − (dxz + dyz)/2 − dz² is 0.00, with z along the axis of Vzz; Au2's d orbitals hold 9.79 electrons, and dxy + dx²−y² − (dxz + dyz)/2 − dz² is +0.01, with z along the axis of Vzz. These counts move charge from anions to cations, so they compare only between sites with like neighbours, and to about 0.03 electron. A positive imbalance makes Vzz more positive, but uneven p orbitals, which aren't counted, often outweigh it.", "The isomer shift is against a source in Pt, from the density at the nucleus by a straight line that is fitted to the measured shifts of 12 sites. It misses those by nearly a fifth of their range, so the shift isn't given as a value."]}, "run_times": {"this_property": ["r²SCAN single point with electric field gradients (9 atoms, 3,388 k-points): 2.5 min on 4 vCPUs (Intel Xeon).", "r²SCAN single point with electric field gradients on a coarser k-mesh as a check (9 atoms, 1,782 k-points): 43 s on 4 vCPUs (Intel Xeon).", "r²SCAN single point (9 atoms, 833 k-points): 59 s on 4 vCPUs (Intel Xeon).", "Together these used 17 vCPU-minutes."]}}